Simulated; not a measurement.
{"formula": "ZrCu4Ag", "space_group": "F-43m", "property": "vacancy", "of": {"defect": "Zr vacancy", "charge": 0}, "method": {"name": "r²SCAN supercell, relaxed in a fixed cell", "program": "dft", "known_error": "In 25 pure metals the vacancy's energy was 0.3 eV from the measured one on average and up to 1.1 eV off; no alloy or metallic compound was checked, and of magnetic compounds only two oxides, whose O vacancies were 0.3 and 0.9 eV too high."}, "notes": ["It is in a supercell of 48 atoms that repeats every 9.8 Å.", "In the compound the chemical potential of Zr is at most its element's, and wherever it is lower, the vacancy costs less by as much."], "caution": "Some of these results are doubtful; see the notes after them.", "structure": {"cell": {"a": 6.935}, "sites": [["Zr", "4a", 0, 0, 0], ["Cu", "16e", 0.6244, 0.6244, 0.6244], ["Ag", "4c", 0.25, 0.25, 0.25]], "relaxed_in": "r²SCAN", "starting_structure": "a calculated one from the Materials Project"}, "values": {"formation_energy_with_its_atom_put_in_its_element_eV": 2.84, "the_same_with_no_atom_moved_eV": 2.85, "element_as": "ω-Zr (space group P6/mmm, lower in r²SCAN than its usual form)", "change_of_net_moment_muB": 0.0}, "ground_state": {"method": "r²SCAN", "program": "dft", "energy_above_hull_meV_per_atom": 0, "magnetic_order": "none"}, "notes_on_the_results": {"notes": ["The energy with no atom moved is rough, since it adds the gain by relaxing as found on the relaxation's coarser k-points.", "Relaxing moves the nearest atoms: 12 Cu by 0.01 Å inwards; 4 Ag by 0.03 Å inwards.", "The final run's finer k-points lowered the vacancy's energy by 0.41 eV, which is included. A learned potential (PET-OMat) gave DFT its first guess, and found no other low minimum by pushing the atoms around this vacancy."]}, "run_times": {"this_property": ["The learned potential PET-OMat, relaxations of a supercell with a vacancy (47 atoms, 1 defect position): 35 s on 16 vCPUs (AMD EPYC).", "r²SCAN relaxation in a fixed cell, 2 runs (3×3×3 k-mesh, 4 steps): 16 s (48 atoms) and 18 s (47 atoms) on 16 vCPUs (AMD EPYC).", "r²SCAN single point, 3 runs (47 atoms): from 23 s (3×3×3 k-mesh, spin-polarised) to 46 s (6×6×6 k-mesh) on 16 vCPUs (AMD EPYC), summing to 96 s.", "r²SCAN single point (47 atoms, 3×3×3 k-mesh): 39 s on 4 vCPUs (AMD EPYC).", "r²SCAN single point, 2 runs (6 atoms): 6 s (6×6×6 k-mesh) and 15 s (12×12×12 k-mesh) on 4 vCPUs (Intel Xeon).", "Together these used 48 vCPU-minutes.", "Its runs, timed or not, include those on the perfect crystal, but not any shared ones behind its element's energy."]}}